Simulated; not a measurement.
{"formula": "C20H26MnN4O12S2", "space_group": "P-1", "property": "surface energy and band edges", "of": {"face": "(1 0 0)", "terminations": ["O (out of C6H2O2), with half a plane of H at 0.78 Å and HSO2 at 1.27 Å beneath it as cut", "H, with half a plane of H at 0.20 Å, C2HN at 0.40 Å, H at 0.70 Å, C6H2O (out of C6H2O2) at 1.01 Å and H at 1.31 Å beneath it as cut"]}, "method": {"name": "r²SCAN+rVV10 on a slab", "program": "dft"}, "notes": ["The cut isn't flat, but goes round some atoms.", "The cut breaks only hydrogen bonds, 5.6 H···O (1.54 to 1.87 Å) per nm², for the two new faces together.", "The slab's two sides differ, so its energy and stress are their means, and any pair of numbers is in the order of the terminations.", "The slab is bare and stoichiometric. A learned potential (PET-OMat) chose its cut.", "The remaining notes are on the crystal's structure and ground state.", "Without a U, the gap in r²SCAN+rVV10 of a compound with moments on an open d shell can be several times too narrow.", "r²SCAN+rVV10 can choose the wrong magnetic order, or give one to a crystal that really has none."], "caution": "Some of these results are doubtful; see the notes after them.", "structure": {"cell": {"a": 6.768, "b": 9.286, "c": 9.921, "alpha": 74.83, "beta": 89.73, "gamma": 76.76}, "sites": [["N", "2i", 0.0319, 0.8006, 0.199], ["N", "2i", 0.4138, 0.3769, 0.8531], ["H", "2i", 0.0147, 0.0572, 0.6683], ["H", "2i", 0.0389, 0.2547, 0.4584], ["H", "2i", 0.072, 0.4206, 0.2907], ["H", "2i", 0.0835, 0.6355, 0.0897], ["H", "2i", 0.1004, 0.8387, 0.819], ["H", "2i", 0.2383, 0.0178, 0.4441], ["H", "2i", 0.3086, 0.8829, 0.8403], ["H", "2i", 0.3475, 0.603, 0.8606], ["H", "2i", 0.3709, 0.963, 0.5859], ["H", "2i", 0.3776, 0.3427, 0.9595], ["H", "2i", 0.4031, 0.7015, 0.6099], ["H", "2i", 0.4538, 0.7714, 0.4133], ["H", "2i", 0.4789, 0.1533, 0.8376], ["Mn", "1a", 0, 0, 0], ["C", "2i", 0.0004, 0.8265, 0.3251], ["C", "2i", 0.0081, 0.562, 0.4374], ["C", "2i", 0.0131, 0.287, 0.5554], ["C", "2i", 0.0474, 0.5343, 0.3065], ["C", "2i", 0.0562, 0.6553, 0.1919], ["C", "2i", 0.3922, 0.5271, 0.7939], ["C", "2i", 0.4258, 0.579, 0.6547], ["C", "2i", 0.4668, 0.272, 0.7811], ["C", "2i", 0.4821, 0.4735, 0.5751], ["C", "2i", 0.5019, 0.3173, 0.641], ["O", "2i", 0.1295, 0.1538, 0.2739], ["O", "2i", 0.194, 0.8479, 0.8901], ["O", "2i", 0.2439, 0.0869, 0.0601], ["O", "2i", 0.2798, 0.9337, 0.5283], ["O", "2i", 0.3024, 0.3166, 0.109], ["O", "2i", 0.4892, 0.0644, 0.2443], ["S", "2i", 0.2912, 0.1556, 0.1725]], "relaxed_in": "r²SCAN+rVV10", "starting_structure": "a measured one from the Crystallography Open Database", "slab": {"atoms": 195, "thickness_A": 19.7, "surface_cell": {"a": 9.29, "b": 9.92, "gamma": 74.8}}}, "values": {"mean_surface_energy_J_per_m2": null, "ionisation_energy_eV": null, "electron_affinity_eV": null}, "ground_state": {"method": "r²SCAN+rVV10", "program": "dft", "energy_above_hull_meV_per_atom": 169, "magnetic_order": "ferromagnetic", "kind_of_order_is_decided_in_this_method": false}, "notes_on_the_results": {"notes": ["As cut, the slab seems to have an electric field inside, from a polar cut or from charge that passes between its sides, and it wasn't relaxed. Another termination of this face needn't have one. Such a field tilts a slab's levels, and makes its energy depend on its thickness. So its figures are unreliable, and none is given as a value.", "The remaining notes are on the crystal's structure and ground state.", "The magnetic order is undecided, since the lowest states are too close to rank with confidence."], "on_the_method": {"known_error": "None applies, since it gives no value."}}, "run_times": {"this_property": ["The learned potential PET-OMat, first guess at the structure, which DFT may not use (65 atoms): 29 s on 4 vCPUs (AMD EPYC).", "The learned potential PET-OMat, screening and relaxations of candidate slabs, 7 runs: from 9 s (at most 96 atoms) to 17 min (at most 200 atoms, 12 faces) on 16 vCPUs, summing to 46 min.", "r²SCAN+rVV10 relaxation in a fixed cell, 6 runs (spin-polarised, cell with vacuum): from 4.6 min (195 atoms, 8 k-points, 12 steps) to 50 min (325 atoms, 6 k-points, 21 steps) on 16 vCPUs, summing to 1.8 h.", "r²SCAN+rVV10 single point, 22 runs (spin-polarised): from 37 s (65 atoms, 63 k-points) to 15 min (195 atoms, 36 k-points, cell with vacuum) on 16 vCPUs, summing to 2.0 h.", "r²SCAN+rVV10 single point with band energies, 5 runs (spin-polarised): from 11 s (65 atoms, 12 k-points, bands at 1 k-point) to 18 min (325 atoms, 9 k-points, bands at 14 k-points, cell with vacuum) on 16 vCPUs, summing to 33 min.", "HSE06 single point with band energies (65 atoms, 12 k-points, bands at 2 k-points, spin-polarised): 51 s on 16 vCPUs (AMD EPYC).", "HSE06 single point, 2 runs (spin-polarised, cell with vacuum): 5.5 min (130 atoms, 6 k-points) and 12 min (195 atoms, 4 k-points) on 16 vCPUs (AMD EPYC).", "Together these used 86 vCPU-hours.", "These runs were for 6 cuts of its faces together."]}}